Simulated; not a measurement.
{"formula": "Ba5SnS6", "space_group": "C2/m", "property": "phonon spectrum", "method": {"name": "harmonic phonons by finite displacements in r²SCAN+rVV10", "program": "Our DFT code for the forces and phonopy 4.13 for the interpolation, with our own scripts for the force constants and sums", "known_error": "In our tests of r²SCAN, 11 of 136 crystals with a measured structure had an imaginary mode, and in 7 crystals whose lowest mode was at 20i to 73i cm⁻¹, VASP's lay within 9 cm⁻¹ of it."}, "notes": ["The force constants are from frozen waves at 6 distinct wavevectors, on a superlattice that is at least 15 Å across.", "The LO–TO splitting is from Born charges and ε∞ found by perturbation theory in our DFT code with r²SCAN.", "The optical frequencies at Γ are without the shift of the longitudinal modes.", "The zone's boundary is listed only where a wave doubles the cell.", "The dispersion's lines are in the reciprocal axes of the conventional cell, and run from Γ up to the wave that doubles the primitive cell. A point with * is interpolated, which is least sure for the lowest branches, and can make a real mode imaginary. At ζ = 0 the longitudinal modes have their shift for that direction.", "A negative frequency is an imaginary one.", "Wavevectors q are in the reciprocal axes of the conventional cell. After ≡ comes the shortest equivalent one.", "The values leave out spin–orbit coupling.", "The remaining notes are on the crystal's structure and ground state.", "The gap in r²SCAN+rVV10 is typically 20 to 30% too narrow, by our tests."], "caution": "Some of these results are doubtful; see the notes after them.", "values": {"has_imaginary_modes": true, "most_imaginary_frequency_cm-1": -48, "most_imaginary_at": "q = (1, 0, 0) ≡ (0, 1, 0)", "highest_frequency_cm-1": 260, "optical_frequencies_at_gamma_cm-1": [-44, -38, -5, 76, 78, 82, 82, 84, 84, 88, 99, 102, 102, 110, 111, 111, 114, 136, 139, 146, 183, 183, 184, 184, 187, 188, 188, 189, 190, 209, 210, 215, 235], "highest_longitudinal_frequency_at_gamma_cm-1": 260, "frequencies_at_zone_boundary_cm-1": {"q = (1, 0, 0) ≡ (0, 1, 0)": [-48, -36, 43, 46, 50, 61, 62, 66, 76, 82, 82, 84, 90, 94, 96, 98, 107, 111, 113, 119, 136, 136, 148, 180, 185, 185, 186, 188, 188, 190, 192, 193, 211, 227, 244, 248], "q = (1/2, 1/2, 1/2)": [-46, -37, 24, 54, 59, 60, 61, 64, 67, 68, 74, 78, 88, 91, 99, 107, 108, 111, 113, 126, 136, 138, 150, 182, 183, 184, 184, 186, 188, 188, 194, 195, 220, 224, 237, 239], "q = (1/2, 1/2, 0)": [-39, -21, 40, 48, 55, 62, 72, 73, 77, 78, 81, 85, 87, 100, 100, 108, 109, 111, 113, 118, 121, 137, 148, 181, 183, 186, 186, 187, 189, 190, 191, 214, 214, 216, 236, 244], "q = (1, 0, 1/2) ≡ (0, 1, 1/2)": [-38, -27, 29, 56, 60, 60, 67, 68, 70, 72, 75, 82, 87, 93, 106, 110, 110, 112, 112, 117, 127, 139, 149, 183, 183, 184, 185, 187, 187, 191, 191, 214, 222, 223, 226, 231], "q = (0, 0, 1/2)": [-37, 10, 50, 56, 56, 68, 71, 76, 82, 83, 85, 87, 88, 90, 97, 98, 110, 112, 113, 115, 133, 137, 142, 182, 184, 184, 188, 188, 188, 189, 190, 209, 210, 215, 249, 251]}, "dispersion_cm-1": {"(ζ, 0, 0)": {"ζ = 0": [-38, -5, 0, 0, 0, 46, 76, 78, 82, 83, 84, 84, 88, 102, 102, 107, 111, 111, 114, 132, 137, 139, 146, 183, 184, 184, 187, 188, 189, 189, 190, 209, 210, 215, 235, 260], "ζ = 1/2*": [-40, -14, 43, 59, 60, 60, 62, 72, 77, 78, 83, 85, 87, 94, 97, 109, 111, 111, 113, 121, 125, 138, 141, 181, 184, 185, 186, 187, 189, 190, 191, 213, 214, 220, 227, 250], "ζ = 1": [-48, -36, 43, 46, 50, 61, 62, 66, 76, 82, 82, 84, 90, 94, 96, 98, 107, 111, 113, 119, 136, 136, 148, 180, 185, 185, 186, 188, 188, 190, 192, 193, 211, 227, 244, 248]}, "(0, ζ, 0)": {"ζ = 0": [-44, -38, 0, 0, 0, 58, 76, 78, 82, 82, 84, 84, 88, 99, 102, 108, 110, 111, 111, 136, 139, 144, 146, 183, 183, 184, 187, 188, 189, 189, 190, 206, 210, 215, 235, 260], "ζ = 1/2*": [-44, -38, 24, 41, 47, 55, 68, 69, 80, 81, 83, 84, 85, 89, 97, 99, 108, 116, 128, 129, 131, 138, 149, 181, 184, 184, 187, 188, 189, 189, 192, 194, 212, 229, 232, 256], "ζ = 1": [-48, -36, 43, 46, 50, 61, 62, 66, 76, 82, 82, 84, 90, 94, 96, 98, 107, 111, 113, 119, 136, 136, 148, 180, 185, 185, 186, 188, 188, 190, 192, 193, 211, 227, 244, 248]}, "(0, 0, ζ)": {"ζ = 0": [-42, -5, 0, 0, 0, 50, 76, 78, 82, 82, 84, 84, 88, 99, 102, 110, 111, 111, 114, 131, 139, 139, 146, 183, 183, 184, 187, 188, 189, 189, 190, 209, 210, 215, 235, 260], "ζ = 1/4*": [-27, -26, 33, 35, 45, 51, 75, 77, 79, 81, 85, 86, 87, 99, 100, 110, 112, 112, 113, 122, 133, 140, 143, 183, 184, 184, 188, 188, 188, 190, 190, 209, 210, 215, 240, 257], "ζ = 1/2": [-37, 10, 50, 56, 56, 68, 71, 76, 82, 83, 85, 87, 88, 90, 97, 98, 110, 112, 113, 115, 133, 137, 142, 182, 184, 184, 188, 188, 188, 189, 190, 209, 210, 215, 249, 251]}}, "density_of_states": {"bin_width_cm-1": 20, "percent_of_modes": [1, 3, 6, 14, 12, 13, 6, 4, 0, 23, 5, 5, 3], "percent_imaginary": 5.5}, "mean_frequency_cm-1": null, "zero_point_energy_meV_per_atom": null, "vibrational_entropy_J_per_K_mol_atoms": null, "isochoric_heat_capacity_J_per_K_mol_atoms": null}, "structure": {"cell": {"a": 7.722, "b": 13.371, "c": 7.716, "beta": 109.48}, "sites": [["Ba", "2a", 0, 0, 0], ["Ba", "4g", 0, 0.3341, 0], ["Ba", "4h", 0, 0.1668, 0.5], ["Sn", "2d", 0, 0.5, 0.5], ["S", "4i", 0.2583, 0, 0.744], ["S", "8j", 0.2431, 0.3384, 0.7445]], "relaxed_in": "r²SCAN+rVV10", "starting_structure": "a calculated one from the Alexandria database"}, "ground_state": {"method": "r²SCAN+rVV10", "program": "our DFT code", "energy_above_hull_meV_per_atom": 55, "magnetic_order": "none"}, "notes_on_the_results": {"notes": ["There are imaginary modes at 6 of the 6 wavevectors that were calculated. The lowest calculated mode is 48i cm⁻¹ at the zone-boundary point q = (1, 0, 0) ≡ (0, 1, 0). It has 52% of its kinetic energy on Sn, 32% on S and 16% on Ba. Sn moves furthest. So the crystal would distort at 0 K, unless zero-point motion prevents it. Heat can make such a structure stable, which harmonic phonons can't show.", "The sums over the modes don't count as values, since they need every mode to be real. With every imaginary mode, which is 5.5% of all, taken as a real one of the same size, the sums over the zone give a mean frequency of 127 cm⁻¹, a zero-point energy of 23.6 meV per atom, and at 298 K an entropy of 41.8 and a heat capacity of 24.0 J/(K·mol of atoms). The lowest gap in the spectrum runs from 154 to 180 cm⁻¹."]}, "run_times": {"this_property": ["Our DFT code, r²SCAN+rVV10 single point (12 atoms, 4×4×4 k-mesh): 20 s on 4 vCPUs (AMD EPYC).", "Our DFT code, r²SCAN+rVV10 single point, 98 runs: from 7 s (12 atoms, 4×4×4 k-mesh) to 25 s (24 atoms, 32 k-points) on 16 vCPUs (AMD EPYC), summing to 26 min.", "Our DFT code, r²SCAN DFPT permittivity and Born charges with their ground state (12 atoms, 36 k-points, further k-points of its own for the field's response): 19 s on 16 vCPUs (AMD EPYC).", "phonopy, phonon spectrum and thermal properties from given force constants (12 atoms): 3 s on 4 vCPUs (AMD EPYC).", "phonopy, phonon density of states from given force constants (12 atoms): 2 s on 4 vCPUs (AMD EPYC).", "phonopy, phonon dispersion from given force constants (12 atoms): 1 s on 4 vCPUs (AMD EPYC).", "Together these used 7.0 vCPU-hours."]}}